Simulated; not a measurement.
{"formula": "LaZn2PN4", "space_group": "I-42m", "property": "lattice thermal conductivity", "of": {"temperature_K": 300}, "method": {"name": "the phonons' Boltzmann equation with three-phonon, four-phonon and isotope scattering, and wave-like tunnelling between branches, on forces from r²SCAN", "program": "The DFT code, phono3py 4.13 and FourPhonon 1.3, with our own scripts for the force constants", "known_error": "In our test of r²SCAN near 300 K on 44 crystals that are bonded in three dimensions, it lay typically 13% above single crystals' measured values and 50% above polycrystals', and one in ten was off by a factor of 2."}, "notes": ["The crystal is taken as perfectly ordered, and any mixing of its elements on one kind of site, as in a solid solution, would usually lower the conductivity, and greatly if their masses differ widely.", "The conductivity is a mean over directions, for the perfect lattice as it is at 0 K, whether or not that survives to this temperature.", "The force constants were fitted to the forces in 140 randomly displaced supercells, with Born charges found by perturbation theory with r²SCAN.", "The strongest bonds set the cubic forces' share, which says little of a loosely held atom.", "The carriers' medians are weighted by the heat that each mode carries, and that of the free path needn't be the product of the other two. These medians follow whichever modes still carry the heat, so more scattering can raise them.", "Branches are counted from the lowest at each wavevector.", "The phonons' mesh has 1,134 wavevectors, and a listed mode's share of the heat is that of all its equivalent wavevectors together. The modes nearest Γ also stand for the longer waves that the mesh misses, so their shares, and those of the lowest frequencies, depend on the mesh.", "Tunnelling between branches is in the conductivity, and is left out of the shares of the heat and of the medians.", "The grains' walls are taken to scatter every phonon. The values by axis within one grain have the bulk crystal's tunnelling.", "Wavevectors q are in the reciprocal axes of the conventional cell.", "The remaining notes are on the crystal's structure and ground state.", "The gap in r²SCAN is typically 20 to 30% too narrow, by our tests."], "values": {"conductivity_W_per_m_K": 8.5, "conductivity_by_axis_W_per_m_K": {"a": 9.4, "b": 9.4, "c": 6.7}, "isotopically_pure_conductivity_W_per_m_K": 8.7, "conductivity_in_100_nm_grains_W_per_m_K": 4.8, "conductivity_by_axis_within_one_100_nm_grain_W_per_m_K": {"a": 5.3, "b": 5.3, "c": 3.8}, "frequency_below_which_heat_is_carried_in_100_nm_grains_cm-1": {"50%": 86, "90%": 264}, "percent_of_heat_by_the_lowest_three_branches_in_100_nm_grains": 69, "lattice_thermal_diffusivity_mm2_per_s": 3.4, "isochoric_heat_capacity_MJ_per_m3_K": 2.51, "heat_carriers": {"median_free_path_nm": 67, "median_speed_km_per_s": 3.4, "median_lifetime_ps": 17, "percent_of_heat_capacity_that_carries_half_the_heat": 0.53}, "frequency_below_which_heat_is_carried_cm-1": {"50%": 66, "90%": 181}, "percent_of_heat_by_frequency_cm-1": {"0 to 50": 31, "50 to 100": 43, "100 to 150": 11, "150 to 200": 7, "200 to 250": 3, "250 to 300": 1, "over 300": 5}, "percent_of_heat_by_branch": {"1": 27, "2": 24, "3": 31, "4": 3, "5": 3, "6": 2, "7 to 24": 11}, "modes_that_carry_the_most_heat": [{"branch": 3, "at": "q = (1/9, 0, 0)", "equivalent_wavevectors": 4, "frequency_cm-1": 50, "speed_km_per_s": 6.9, "lifetime_ps": 39, "percent_of_heat": 6.4}, {"branch": 2, "at": "q = (1/9, 0, 0)", "equivalent_wavevectors": 4, "frequency_cm-1": 28, "speed_km_per_s": 3.9, "lifetime_ps": 100, "percent_of_heat": 5.3}, {"branch": 3, "at": "q = (1/9, 0, 1/7)", "equivalent_wavevectors": 8, "frequency_cm-1": 66, "speed_km_per_s": 6.6, "lifetime_ps": 19, "percent_of_heat": 4.7}, {"branch": 3, "at": "q = (1/9, 1/9, 0)", "equivalent_wavevectors": 4, "frequency_cm-1": 67, "speed_km_per_s": 6.5, "lifetime_ps": 36, "percent_of_heat": 4.4}, {"branch": 1, "at": "q = (1/9, 0, 0)", "equivalent_wavevectors": 4, "frequency_cm-1": 23, "speed_km_per_s": 3.3, "lifetime_ps": 110, "percent_of_heat": 4.2}, {"branch": 2, "at": "q = (1/9, 0, 1/7)", "equivalent_wavevectors": 8, "frequency_cm-1": 39, "speed_km_per_s": 3.8, "lifetime_ps": 36, "percent_of_heat": 3.1}, {"branch": 3, "at": "q = (1/9, 1/9, 1/7)", "equivalent_wavevectors": 8, "frequency_cm-1": 84, "speed_km_per_s": 6.4, "lifetime_ps": 13, "percent_of_heat": 2.7}, {"branch": 1, "at": "q = (1/9, 0, 1/7)", "equivalent_wavevectors": 8, "frequency_cm-1": 27, "speed_km_per_s": 2.9, "lifetime_ps": 49, "percent_of_heat": 2.5}], "heat_capacity_weighted_anharmonic_linewidth_percent_of_frequency": 1.6, "cubic_forces_at_classical_thermal_displacements_percent_of_harmonic": 13, "four_phonon_percent_of_heat_carrying_phonons_scattering": 4, "tunnelling_percent_of_conductivity": 2}, "structure": {"cell": {"a": 5.23, "c": 6.98}, "sites": [["La", "2a", 0, 0, 0], ["Zn", "4d", 0, 0.5, 0.25], ["P", "2b", 0, 0, 0.5], ["N", "8i", 0.1849, 0.1849, 0.3655]], "relaxed_in": "r²SCAN", "starting_structure": "a calculated one from the Alexandria database"}, "ground_state": {"method": "r²SCAN", "program": "dft", "energy_above_hull_meV_per_atom": 0, "magnetic_order": "none"}, "notes_on_the_results": {"notes": ["The conductivity would be 5% higher without four-phonon scattering, and unchanged in the relaxation-time approximation.", "Our own correction for the longest sound waves, which phono3py's mesh samples poorly, gives 17% of the conductivity.", "Tunnelling isn't calculated again for the mean values without four-phonon scattering, with one isotope of each element and in grains, but is held at 0.20 W/(m K).", "By the fitted force constants, the lowest optical mode at Γ is 155 cm⁻¹, moving the atoms mostly along c, with 100% of its kinetic energy on Zn; and the lowest mode of the waves that double the cell, at q = (1/2, 1/2, 0), is 79 cm⁻¹, with 56% of its kinetic energy on La and 38% on Zn.", "A separate calculation of its harmonic spectrum, by frozen waves, found no imaginary mode at its own wavevectors."]}, "run_times": {"this_property": ["Drawing of randomly displaced supercells: 2 s on 4 vCPUs (AMD EPYC).", "r²SCAN single point, 142 runs: from 9 s (24 atoms, 12 k-points) to 31 s (40 atoms, 12 k-points) on 4 vCPUs (AMD EPYC), summing to 41 min.", "r²SCAN single point, 2 runs (40 atoms, 16 k-points): 11 to 15 s each on 16 vCPUs (AMD EPYC).", "r²SCAN DFPT permittivity and Born charges with their ground state (8 atoms, 144 k-points, further k-points of its own for the field's response): 12 s on 4 vCPUs (AMD EPYC).", "phono3py and FourPhonon, phonon Boltzmann transport with three-phonon scattering and randomly sampled four-phonon processes, after a fit of force constants to given forces (8 atoms, 1,134 three-phonon q-points): 2.3 min on 16 vCPUs (Intel Xeon).", "Together these used 3.5 vCPU-hours."]}}